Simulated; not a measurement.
{"formula": "Ba3Ta2Se9", "space_group": "P2_1/c", "property": "the gap, split-off energies, and Rashba and valley splittings of an insulator", "method": {"name": "a study of the band edges with spin–orbit coupling, starting from the crystal as relaxed in r²SCAN+rVV10", "program": "dft", "settings": {"functional": "r2SCAN"}, "run_in": "r²SCAN with spin–orbit coupling", "as_run": ["The DFT code calculated the crystal again in r²SCAN with spin–orbit coupling, self-consistently and with no atom moved."], "in_general": "The DFT code finds the band edges self-consistently with spin–orbit coupling, on the ground state's structure. A Rashba or other linear coefficient is half the slope at which the spins' branches part, from where time reversal joins them. In r²SCAN, split-off energies lie typically 5% under the measurements in Carrier and Wei (arXiv:cond-mat/0403409). One giant Rashba splitting matches Sakano's photoemission (arXiv:1205.3005). The gaps are too narrow. The DFT code gives the levels and spins. Our own scripts take their differences and slopes, and take the crystal field out of a split-off energy by Hopfield's model."}, "notes": ["The DFT code calculated the crystal again in r²SCAN with spin–orbit coupling, self-consistently and with no atom moved.", "The crystal has an inversion, which with time reversal keeps every level twofold, so no band's spins are split."], "values": {"band_gap_with_spin–orbit_coupling_in_r²SCAN_in_eV": 1.49, "split-off_energy_of_the_valence_edge_in_r²SCAN_in_eV": null, "spin_splitting_at_the_valence_edge_in_r²SCAN_in_meV": 0, "linear_coefficient_of_the_valence_edge's_spin_splitting_in_r²SCAN_in_eV_Å": 0, "share_of_Rashba's_pattern_in_the_valence_edge's_spins_in_r²SCAN_in_%": 0, "share_of_the_valence_edge's_spins_on_one_axis_in_r²SCAN_in_%": null, "overall_share_of_the_valence_edge's_spins_on_one_axis_in_r²SCAN_in_%": null, "split-off_energy_of_the_conduction_edge_in_r²SCAN_in_eV": null, "spin_splitting_at_the_conduction_edge_in_r²SCAN_in_meV": 0, "linear_coefficient_of_the_conduction_edge's_spin_splitting_in_r²SCAN_in_eV_Å": 0, "share_of_Rashba's_pattern_in_the_conduction_edge's_spins_in_r²SCAN_in_%": 0, "share_of_the_conduction_edge's_spins_on_one_axis_in_r²SCAN_in_%": null, "overall_share_of_the_conduction_edge's_spins_on_one_axis_in_r²SCAN_in_%": null, "valley_splitting_of_the_valence_edge_in_r²SCAN_in_meV": 0}, "structure": {"cell": {"a": 7.366, "b": 12.394, "c": 17.605, "beta": 97.38}, "sites": [["Ba", "4e", 0.2381, 0.0871, 0.0848], ["Ba", "4e", 0.2475, 0.0638, 0.4175], ["Ba", "4e", 0.2505, 0.7477, 0.7472], ["Ta", "4e", 0.2163, 0.0624, 0.8508], ["Ta", "4e", 0.2757, 0.0682, 0.6527], ["Se", "4e", -0.0006, 0.0232, 0.2501], ["Se", "4e", 0.0073, 0.652, 0.5808], ["Se", "4e", 0.0084, 0.1932, 0.6175], ["Se", "4e", 0.195, 0.5841, 0.0703], ["Se", "4e", 0.2467, 0.2304, 0.7553], ["Se", "4e", 0.3185, 0.5787, 0.4385], ["Se", "4e", 0.4624, 0.21, 0.8798], ["Se", "4e", 0.4954, 0.5136, 0.2566], ["Se", "4e", 0.4897, 0.1611, 0.5816]], "relaxed_in": "r²SCAN+rVV10", "starting_structure": "a measured one from the Crystallography Open Database"}, "notes_on_the_results": {"notes": ["Band gap with the coupling: 1.49 eV, indirect, from Γ to a point near k = (0, 0, 0.25), against 1.53 eV without it. At the valence edge's k-point the direct gap is only 2.9 meV wider. Here k is in the reciprocal axes of the conventional cell.", "Without the coupling, neither edge is a threefold level that lies clear of the other bands, so no split-off energy is given."]}, "run_times": {"this_calculation": ["r²SCAN single point, 2 runs (56 atoms): 28 s (6 k-points) and 66 s (30 k-points) on 16 vCPUs (Intel Xeon).", "r²SCAN single point with band energies, 3 runs (56 atoms, 6 k-points): from 28 s (bands at 11 k-points) to 2.0 min (bands at 33 k-points) on 16 vCPUs, summing to 3.1 min.", "r²SCAN+SOC single point with band energies (56 atoms, 6 k-points, with a search for the band edges over many further k-points): 2.4 min on 16 vCPUs (AMD EPYC).", "Together these used 1.9 vCPU-hours."]}}